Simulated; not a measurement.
{"formula": "HgNp2Br6", "space_group": "P-31m", "property": "magnetic ordering temperature, exchange couplings and magnons", "method": {"name": "r²SCAN+rVV10 fit to collinear orders' energies, with a classical Monte Carlo", "program": "The DFT code and UppASD 6.0.2", "known_error": "Our tests had too few crystals with such spins to give its error."}, "notes": ["The couplings are from the energies of collinear orders, with the relaxed crystal held. 12 runs were made, in cells of up to 18 atoms. The k-meshes have 18 to 36 points.", "The Curie–Weiss temperature is much rougher than an ordering temperature, and can have the wrong sign where couplings compete.", "With the same couplings, quantum spins S would have mean-field and Curie–Weiss temperatures (S + 1)/S times as large as these classical ones.", "The remaining notes are on the crystal's structure and ground state.", "A partly filled 5f shell has several states in r²SCAN, and a calculation can end in one that is up to 0.1 eV per atom above the lowest, with another gap and another ranking of the magnetic orders.", "The ground state's moments on neptunium are the spins alone, without the orbital moments that spin–orbit coupling brings. The real moments on neptunium, and their order, may be quite different, or they may vanish.", "r²SCAN puts the filled 5f levels of neptunium too high and the empty ones too low, so the real gap may be much wider than r²SCAN's, as it was by 1.5 to 2 eV in our tests of three dioxides.", "With spin–orbit coupling a gap in r²SCAN+rVV10 is usually too narrow, so it needn't be nearer the real one than the gap without.", "r²SCAN+rVV10 can choose the wrong magnetic order, or give one to a crystal that really has none."], "caution": "Some of these results are doubtful; see the notes after them.", "values": {"neel_temperature_K": null}, "structure": {"cell": {"a": 7.674, "c": 7.034}, "sites": [["Hg", "1a", 0, 0, 0], ["Np", "2d", "1/3", "2/3", 0.5], ["Br", "6k", 0.3943, 0, 0.2602]], "relaxed_in": "r²SCAN+rVV10", "starting_structure": "a calculated one from the Alexandria database"}, "ground_state": {"method": "r²SCAN+rVV10", "program": "dft", "energy_above_hull_meV_per_atom": 172, "magnetic_order": "antiferromagnetic"}, "notes_on_the_results": {"notes": ["The fit is too poor for any of the figures below to be given as a value. Such a misfit comes from couplings of more than two spins, from orbitals that are filled differently in different orders, or from longer couplings than could be fitted.", "They are fitted to E = −Σ J e·e over pairs of unit vectors, so a positive J favours parallel spins. There are 5 couplings, out to 8.9 Å, which take in those of longer bonds. Of the couplings, 4 are too small to tell from none, and taken as none. The fit misses the energies by 14 meV per spin, where those energies span 67 meV per spin. The spins are Np 4.0 μB, by the orders' net moments. Spin–orbit coupling is left out, and the functional describes the f moments of Np badly, so what follows may be far from the truth.", "The chief couplings in meV, each with the first atom's number of such neighbours: Np–Np −16.6 (2 at 7.03 Å).", "All of one atom's couplings add up to: Np −33.1 meV.", "Cooled in UppASD, the model ends in a spiral or canted state, 33 meV per spin below this order. In that state the Np–Np pairs at 7.03 Å that are parallel in this order have a mean cosine of −1.00.", "In a classical Monte Carlo (UppASD) it is disordered even at a twenty-fifth of the 128 K of mean field, so no ordering temperature or magnons are given. Its couplings of over a twentieth of the strongest join the spins only into chains. The Curie–Weiss temperature is −128 K for these classical spins.", "The remaining notes are on the crystal's structure and ground state.", "The crystal's relaxation moved far from the starting structure.", "The crystal's strongest bonds, judged by their lengths, formed layers before its relaxation, and now form a three-dimensional network."]}, "run_times": {"this_property": ["r²SCAN+rVV10 single point, 5 runs (spin-polarised): from 33 s (9 atoms, 36 k-points) to 64 s (18 atoms, 18 k-points) on 4 vCPUs (AMD EPYC), summing to 4.1 min.", "r²SCAN+rVV10 single point, 7 runs (18 atoms, 18 k-points, spin-polarised): 33 s to 13 min each on 16 vCPUs, summing to 39 min.", "UppASD, classical Heisenberg Monte Carlo temperature scan with the model's ground state (2 spins and 2 couplings per cell, supercells of some thousands of spins): 10 s on 16 vCPUs (Intel Xeon).", "Together these used 11 vCPU-hours."]}}